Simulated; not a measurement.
{"material": "amorphous SiO₂/largely crystalline HfO₂ with an oxide layer of 50% Al and 50% Ge", "family": "dipole layers between amorphous silica and largely crystalline hafnia", "design": {"dopant": "Ge", "codopant": "Al", "share": 50}, "added_cations_1e14_per_cm2": {"Al": 3.63, "Ge": 3.63}, "method": "Learned potentials made this structure. NEP89 quenched the two films, and PET-MAD relaxed them, and then, with every mass set to 25 u, melted the middle of the stack at 5000 K, held it at 3200 K for 4.5 ps, cooled it to 1400 K in 9 ps and then to 100 K, and relaxed it. r²SCAN at 500 eV (PAW, Γ point, dipole correction) then relaxed it for up to 12 steps, towards 0.12 eV/Å. Atoms tagged 0 stayed where the potentials put them, and those tagged 2 moved as one body. The undoped stacks' and crystalline oxides' values were calculated beforehand in the DFT code, with the same PAW files. A threshold shift is the vacuum step of a blank, which is the same stack with a layer of HfO₂, less this stack's.", "check_against_measurements": "This method missed its check: for six elements, differences between mean shifts were 0.32 V off, where 0.25 was allowed and predicting no change gives 0.44. That supports a large change's direction, and not its size. The other quantities are unchecked. Measured with Al alone, in other stacks: +40 mV for each 10¹⁴/cm² (Suarez-Segovia et al., IEEE Electron Device Letters), and +0.12 V for 0.56 nm of its oxide (Zheng et al., IEEE Transactions on Electron Devices, 2022). No measured shift was compared for Ge.", "limits": "There is no silicon channel, gate metal or fixed charge, and the layer was put at the interface by hand. The potentials have no explicit long-range electrostatics. PET-MAD's energies favour large dipoles more than r²SCAN's do, so it probably exaggerates differences between layers. The slab's free faces can set its gap. The melt's height is fixed by an assumed volume for each oxide, which the added thickness mostly repeats.", "note": "This is one small glass. Its step scatters from glass to glass by 0.6 to 1.2 V, depending on the layer, so only the mean of many is a prediction. A state's shares are as the DFT code divides it among the atoms, and another division would give other shares.", "zero_of_the_shifts": "The blank only adds HfO₂ to HfO₂, which should shift nothing, yet its vacuum step lies 0.26 ± 0.05 V from that of the stack with no layer, for an unknown cause. So the zero of these shifts is unsure by about that much, and those from the blank were mostly more negative than the measured ones.", "threshold_shift_of_all_cells_V": {"mean": 0.237, "standard_error": 0.084, "cells": 124, "mean_from_the_stack_with_no_layer": 0.502}, "r2SCAN": {"vacuum_step_hafnia_less_silica_eV": -2.174, "slab_gap_eV": 4.251, "highest_filled_state_shares": {"O": 0.95, "Si": 0.03, "Hf": 0.01, "Ge": 0.0, "Al": 0.01}, "lowest_empty_state_shares": {"O": 0.39, "Si": 0.0, "Hf": 0.6, "Ge": 0.0, "Al": 0.0}, "threshold_shift_V": 0.471, "largest_force_left_eV_per_angstrom": 0.118, "dopants": {"Al": {"effective_coordination_number": 4.21, "oxygen_bond_angstrom": 1.803, "share_of_its_oxygens_on_Si": 0.27, "share_of_its_oxygens_on_Hf": 0.6}, "Ge": {"effective_coordination_number": 4.16, "oxygen_bond_angstrom": 1.775, "share_of_its_oxygens_on_Si": 0.31, "share_of_its_oxygens_on_Hf": 0.44}}, "Si_O_Si_bridges": 43, "oxygens_on_one_Si": 10, "O_O_bonds": 0}, "structure_from_the_learned_potentials": {"cell_angstrom": [10.5, 10.5, 29.0], "elements": "O O O O O Si Si Si Si O Si Si O O O O O O O O Si Si O O Si Si O O O O Si O O Si Si O O Si O O Si Si Si Si O Si O O O O O O Si Si O O O Si O O O O O Si O O O O O Si O O Hf O Hf Hf Hf Hf O O O O O O O O O O O Hf O O O O O O O O O O O O O O Hf Hf Hf O O O O O Hf Hf Hf O O O O O Hf Hf Hf Hf Hf Hf O Hf O Hf Hf O O O O O Hf Hf O O Hf O O O O O O Ge O O O Al Ge O O Ge O O O O Al Al Al Ge O O", "tags": "0110100111100100111001010110001111000011111110111000011100000000001110012211112111212112212221211212122112122121212112121221222211221111212221121111111111111111111111", "positions_angstrom": [[1.5, 6.109, 8.727], [0.266, 7.347, 16.41], [0.026, 1.844, 11.655], [9.453, 1.032, 5.4], [8.268, 6.379, 14.73], [4.208, 8.184, 6.405], [9.647, 2.476, 6.195], [7.947, 7.741, 13.836], [2.098, 8.873, 10.961], [2.279, 7.5, 11.829], [7.564, 4.076, 9.671], [3.072, 6.487, 8.594], [7.533, 4.379, 8.096], [0.671, 7.688, 14.068], [8.498, 3.562, 5.782], [2.8, 2.696, 7.719], [2.052, 1.47, 9.906], [9.775, 6.714, 10.205], [4.602, 6.663, 12.749], [9.347, 2.106, 7.758], [7.524, 4.675, 6.51], [0.952, 6.489, 15.106], [7.769, 8.031, 7.839], [2.552, 2.146, 12.318], [6.704, 9.218, 7.869], [0.33, 7.19, 9.072], [8.181, 7.469, 12.258], [3.265, 4.152, 5.635], [8.193, 6.123, 6.125], [9.105, 8.671, 5.599], [1.527, 1.276, 11.43], [5.106, 2.899, 12.235], [9.079, 0.674, 9.914], [6.168, 2.086, 11.326], [9.963, 10.041, 5.911], [0.976, 9.902, 5.392], [5.645, 8.907, 6.684], [2.952, 1.328, 8.584], [5.581, 0.586, 11.116], [1.647, 1.611, 17.9], [8.698, 6.235, 11.311], [3.436, 6.343, 11.641], [9.077, 1.945, 10.959], [3.579, 3.372, 12.609], [1.11, 8.496, 9.697], [2.338, 2.895, 6.162], [7.706, 1.849, 11.863], [3.792, 6.536, 10.063], [7.494, 5.481, 10.508], [3.351, 7.867, 7.758], [0.69, 3.065, 6.03], [9.98, 10.101, 7.534], [4.397, 5.188, 6.273], [4.882, 10.178, 9.977], [5.914, 9.147, 9.294], [3.098, 4.75, 11.834], [5.934, 4.643, 6.07], [2.359, 10.478, 6.007], [3.961, 5.355, 7.841], [3.424, 9.337, 5.585], [2.252, 0.192, 7.639], [2.692, 1.472, 5.412], [4.458, 0.77, 8.847], [8.807, 7.499, 6.732], [10.143, 7.243, 7.595], [4.354, 6.725, 5.658], [3.584, 9.38, 10.505], [8.943, 3.343, 10.138], [6.349, 3.042, 10.004], [9.003, 0.622, 8.315], [7.481, 0.161, 7.885], [1.496, 10.167, 11.758], [3.953, 5.015, 23.179], [5.103, 3.264, 23.604], [8.023, 8.377, 19.146], [0.186, 3.109, 18.194], [0.63, 10.247, 17.821], [2.816, 1.536, 19.538], [10.353, 3.274, 23.608], [1.658, 10.263, 19.905], [4.113, 3.198, 19.316], [1.59, 3.236, 19.976], [2.661, 3.272, 23.555], [4.8, 3.165, 16.698], [5.424, 5.015, 21.79], [3.886, 5.39, 17.769], [7.32, 9.573, 17.337], [5.422, 8.517, 21.788], [10.35, 10.273, 23.603], [5.43, 6.592, 18.266], [7.908, 10.271, 23.553], [7.95, 8.521, 21.596], [5.424, 1.518, 21.785], [9.247, 3.372, 19.592], [2.658, 10.269, 23.55], [9.756, 1.005, 18.799], [4.231, 0.051, 19.52], [2.702, 1.524, 21.596], [6.578, 1.752, 18.099], [2.7, 8.522, 21.591], [9.204, 6.67, 19.761], [5.1, 10.268, 23.6], [5.098, 6.766, 23.603], [9.932, 8.702, 18.624], [8.062, 5.028, 19.464], [1.288, 10.274, 22.078], [5.589, 10.422, 17.933], [7.951, 5.02, 21.598], [10.349, 6.77, 23.604], [2.434, 6.001, 15.446], [7.906, 6.774, 23.554], [4.058, 6.728, 19.821], [6.542, 3.268, 22.078], [8.06, 1.59, 19.546], [1.292, 3.274, 22.08], [7.401, 7.066, 17.515], [6.596, 4.754, 17.913], [7.953, 1.523, 21.597], [7.114, 10.203, 19.851], [7.91, 3.271, 23.555], [2.781, 5.063, 19.448], [3.951, 8.517, 23.176], [9.201, 8.52, 23.181], [0.137, 6.684, 18.335], [6.538, 6.767, 22.079], [9.204, 5.02, 23.182], [2.657, 6.772, 23.546], [3.956, 1.517, 23.179], [1.55, 6.812, 19.838], [3.928, 4.705, 15.766], [6.539, 10.269, 22.078], [0.173, 8.522, 21.791], [6.724, 3.338, 19.96], [9.219, 5.194, 17.659], [7.578, 1.087, 15.301], [9.752, 2.555, 16.592], [9.205, 1.523, 23.182], [3.238, 8.638, 19.551], [0.174, 1.526, 21.792], [2.702, 5.017, 21.594], [1.287, 6.771, 22.075], [3.766, 8.43, 14.951], [7.853, 4.159, 15.418], [0.172, 5.022, 21.789], [8.8, 8.965, 14.512], [9.294, 2.965, 13.815], [5.355, 6.122, 15.534], [8.573, 2.476, 15.329], [0.138, 5.101, 14.894], [4.255, 0.139, 16.607], [4.949, 8.491, 18.235], [3.086, 9.43, 16.164], [9.174, 4.733, 14.033], [9.764, 10.08, 16.375], [6.444, 8.26, 14.124], [4.935, 7.39, 14.316], [9.34, 5.189, 12.361], [1.49, 9.948, 15.748], [6.694, 6.737, 19.92], [2.312, 8.837, 17.802], [7.853, 5.63, 16.491], [8.131, 10.04, 15.855], [0.112, 8.927, 15.218], [5.578, 3.248, 18.255], [1.246, 4.897, 18.085], [3.586, 3.671, 14.169]]}, "structure_after_r2SCAN": {"cell_angstrom": [10.5, 10.5, 29.0], "elements": "O O O O O Si Si Si Si O Si Si O O O O O O O O Si Si O O Si Si O O O O Si O O Si Si O O Si O O Si Si Si Si O Si O O O O O O Si Si O O O Si O O O O O Si O O O O O Si O O Hf O Hf Hf Hf Hf O O O O O O O O O O O Hf O O O O O O O O O O O O O O Hf Hf Hf O O O O O Hf Hf Hf O O O O O Hf Hf Hf Hf Hf Hf O Hf O Hf Hf O O O O O Hf Hf O O Hf O O O O O O Ge O O O Al Ge O O Ge O O O O Al Al Al Ge O O", "tags": "0110100111100100111001010110001111000011111110111000011100000000001110012211112111212112212221211212122112122121212112121221222211221111212221121111111111111111111111", "positions_angstrom": [[1.5, 6.109, 8.727], [0.288, 7.461, 16.326], [0.028, 1.832, 11.664], [9.453, 1.032, 5.4], [8.242, 6.485, 14.669], [4.208, 8.184, 6.405], [9.647, 2.476, 6.195], [7.919, 7.828, 13.754], [2.104, 8.871, 10.961], [2.292, 7.492, 11.825], [7.568, 4.067, 9.665], [3.072, 6.487, 8.594], [7.533, 4.379, 8.096], [0.638, 7.758, 13.977], [8.498, 3.562, 5.782], [2.8, 2.696, 7.719], [2.053, 1.463, 9.908], [9.756, 6.738, 10.172], [4.625, 6.657, 12.712], [9.347, 2.106, 7.758], [7.524, 4.675, 6.51], [0.941, 6.576, 15.025], [7.769, 8.031, 7.839], [2.555, 2.141, 12.321], [6.704, 9.218, 7.869], [0.335, 7.198, 9.062], [8.125, 7.52, 12.183], [3.265, 4.152, 5.635], [8.193, 6.123, 6.125], [9.105, 8.671, 5.599], [1.53, 1.27, 11.43], [5.109, 2.897, 12.207], [9.086, 0.672, 9.914], [6.176, 2.071, 11.314], [9.963, 10.041, 5.911], [0.976, 9.902, 5.392], [5.645, 8.907, 6.684], [2.952, 1.328, 8.584], [5.586, 0.573, 11.114], [1.63, 1.724, 17.795], [8.672, 6.275, 11.265], [3.443, 6.337, 11.619], [9.082, 1.94, 10.96], [3.586, 3.368, 12.58], [1.116, 8.497, 9.697], [2.338, 2.895, 6.162], [7.71, 1.836, 11.862], [3.801, 6.543, 10.051], [7.479, 5.474, 10.497], [3.351, 7.867, 7.758], [0.69, 3.065, 6.03], [9.98, 10.101, 7.534], [4.397, 5.188, 6.273], [4.882, 10.172, 9.972], [5.912, 9.139, 9.292], [3.107, 4.745, 11.804], [5.934, 4.643, 6.07], [2.359, 10.478, 6.007], [3.961, 5.355, 7.841], [3.424, 9.337, 5.585], [2.252, 0.192, 7.639], [2.692, 1.472, 5.412], [4.458, 0.77, 8.847], [8.807, 7.499, 6.732], [10.143, 7.243, 7.595], [4.354, 6.725, 5.658], [3.587, 9.377, 10.505], [8.948, 3.344, 10.148], [6.366, 3.017, 9.989], [9.003, 0.622, 8.315], [7.481, 0.161, 7.885], [1.505, 10.163, 11.764], [3.946, 5.141, 23.085], [5.096, 3.39, 23.51], [7.999, 8.496, 19.048], [0.153, 3.209, 18.107], [0.615, 10.355, 17.7], [2.789, 1.667, 19.445], [10.346, 3.4, 23.514], [1.661, 10.385, 19.812], [4.09, 3.34, 19.273], [1.558, 3.352, 19.884], [2.654, 3.397, 23.461], [4.728, 3.237, 16.681], [5.417, 5.141, 21.696], [3.845, 5.517, 17.68], [7.31, 9.679, 17.228], [5.416, 8.643, 21.694], [10.343, 10.398, 23.509], [5.394, 6.718, 18.178], [7.901, 10.397, 23.459], [7.943, 8.647, 21.502], [5.417, 1.644, 21.691], [9.216, 3.493, 19.494], [2.651, 10.394, 23.456], [9.764, 1.122, 18.728], [4.224, 0.22, 19.372], [2.695, 1.649, 21.502], [6.57, 1.874, 18.012], [2.694, 8.648, 21.497], [9.18, 6.788, 19.674], [5.093, 10.393, 23.506], [5.091, 6.891, 23.509], [9.907, 8.814, 18.513], [8.029, 5.154, 19.37], [1.282, 10.399, 21.984], [5.579, 10.551, 17.784], [7.944, 5.145, 21.504], [10.342, 6.896, 23.51], [2.424, 6.057, 15.326], [7.899, 6.9, 23.46], [4.028, 6.858, 19.728], [6.535, 3.393, 21.984], [8.056, 1.699, 19.452], [1.285, 3.4, 21.986], [7.37, 7.17, 17.438], [6.545, 4.872, 17.843], [7.946, 1.649, 21.503], [7.11, 10.326, 19.754], [7.903, 3.397, 23.461], [2.752, 5.189, 19.352], [3.944, 8.642, 23.082], [9.194, 8.646, 23.087], [0.099, 6.785, 18.245], [6.531, 6.893, 21.985], [9.197, 5.146, 23.088], [2.65, 6.898, 23.452], [3.949, 1.643, 23.085], [1.52, 6.93, 19.736], [3.919, 4.777, 15.7], [6.532, 10.394, 21.984], [0.166, 8.648, 21.697], [6.706, 3.451, 19.874], [9.173, 5.319, 17.565], [7.516, 1.178, 15.222], [9.662, 2.644, 16.544], [9.198, 1.648, 23.088], [3.24, 8.792, 19.451], [0.167, 1.652, 21.698], [2.695, 5.143, 21.5], [1.28, 6.897, 21.981], [3.736, 8.466, 14.862], [7.79, 4.258, 15.351], [0.165, 5.147, 21.695], [8.785, 9.056, 14.406], [9.271, 3.055, 13.776], [5.36, 6.198, 15.48], [8.5, 2.577, 15.267], [0.1, 5.197, 14.87], [4.28, 0.208, 16.432], [4.964, 8.629, 18.18], [3.074, 9.532, 16.026], [9.154, 4.82, 13.988], [9.748, 10.196, 16.257], [6.42, 8.348, 14.061], [4.93, 7.445, 14.247], [9.353, 5.276, 12.331], [1.475, 10.034, 15.625], [6.669, 6.861, 19.831], [2.334, 8.99, 17.693], [7.808, 5.746, 16.4], [8.113, 10.138, 15.743], [0.095, 9.024, 15.1], [5.557, 3.361, 18.21], [1.211, 5.0, 17.997], [3.612, 3.699, 14.135]]}, "run_times": ["melt and quench of 2 cells with the learned potential PET-MAD, 64 runs (166 atoms): 2,075 to 5,449 s each on 4 vCPUs (AMD EPYC, Intel Xeon).", "r²SCAN relaxation, 128 runs (166 atoms): 101 to 726 s each on 16 vCPUs (AMD EPYC, Intel Xeon).", "HSE06 single point, 4 runs (166 atoms): 355 to 490 s each on 16 vCPUs (AMD EPYC)."]}